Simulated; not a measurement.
{"formula": "LaPS", "space_group": "Pnma", "property": "point defect", "of": {"defect": "P vacancy"}, "method": {"name": "DD-RSH-CAM supercell at one k-point, with the atoms held where r²SCAN left them after a search in PBEsol, and corrected for its size", "program": "VASP 6.6.1, with our DFT code for the band gap and the permittivities, and pydefect 0.10.1 for the correction", "known_error": "This sort of defect wasn't checked systematically, but donors' levels deeper than 0.1 eV were 0.4 eV from measured ones on average, and anion vacancies' 0.2 eV."}, "notes": ["Charges from +3 to −1 were calculated, in a supercell of 96 atoms whose images lie 11.5 Å apart. There, at one mean-value k-point, away from Γ, VASP relaxed 18 defect structures with PBEsol, and then, with r²SCAN, the best at each charge that the defect held. A relaxation stops, often at its first step in the second functional, once it is predicted to gain under 4 meV more in the first or 8 meV in the second, and that gain is counted. One that runs out of steps may have up to 50 meV left. The size correction (after Kumagai and Oba) uses a static permittivity of 16.2 to 17.2 by axis.", "Only the nearest neighbours are listed, so longer bonds may be left out."], "caution": "Some of these results are doubtful; see the notes after them.", "values": {"host_band_gap_eV": 0.75, "stable_charges": [0, -1], "further_charges_may_be_stable": true, "transition_levels": [{"charges": "0/-1", "above_valence_band_eV": null, "below_conduction_band_eV": null}]}, "structure": {"cell": {"a": 5.737, "b": 5.636, "c": 17.342}, "sites": [["La", "4c", 0.0163, 0.25, 0.1374], ["La", "4c", 0.483, 0.25, 0.8504], ["P", "8d", 0.1879, 0.0497, 0.503], ["S", "4c", 0.0144, 0.25, 0.311], ["S", "4c", 0.4876, 0.25, 0.6801]], "relaxed_in": "r²SCAN", "starting_structure": "a calculated one from the Materials Project"}, "ground_state": {"method": "r²SCAN", "program": "our DFT code", "energy_above_hull_meV_per_atom": 0, "magnetic_order": "none"}, "notes_on_the_results": {"notes": ["VASP then ran DD-RSH-CAM on five of the defect's structures and on the perfect cell, with the atoms held. Those are the states that were stable in r²SCAN or might become so, and the hybrid hasn't tested any other charge. The valence-band top is the perfect cell's highest level, moved by r²SCAN's step from its k-point to the true top, and the gap of 0.8 eV is DD-RSH-CAM's by our DFT code. DD-RSH-CAM's share of exact exchange falls from 100% at short range to 11% at long range, which is the inverse of the crystal's electronic permittivity, and is half way between at 0.4 Å.", "At a charge of +1 it was run only without spin, between two states that have spin. So a lower state there may have been missed, and the level that skips it isn't settled.", "A charge of +2 isn't counted, since its last carriers are probably the band's own, which only so small a cell holds near the defect.", "A carrier is widely spread in the hybrid. In so small a cell its exchange with itself and the size correction then make its level too deep, so that isn't settled. In our tests such acceptors came out 0.15 to 0.35 eV deeper than measured.", "As the Fermi level rises through the gap, the defect's charge seems to go from +2 to 0, then −1. (+2/0) isn't settled, and came out 0.05 eV above the valence-band top and 0.70 eV below the conduction-band bottom. It takes more than one electron at once, but there the charge +1 lies 0.02 eV higher, so near that a negative U isn't shown. (0/−1) isn't settled, and came out 0.32 eV above the valence-band top and 0.43 eV below the conduction-band bottom.", "Counting from the valence-band top, the study from r²SCAN's energies, in HSE06's gap of 0.7 eV, has (+2/+1) at 0.09 eV; (+1/0) not settled; (0/−1) not settled. That puts (+2/+1) 0.65 eV below HSE06's conduction-band bottom. Not all of that study's levels are settled.", "At a charge of 0, with one unpaired electron, one P atom nearby moves 2.3 Å, into the empty site (so that the vacancy is then on that atom's site), and then has 1 P at 2.18 Å. At a charge of +2, with one unpaired electron and 32% of the atoms' spin on one P, one P atom nearby moves 1.2 Å, to lie between two empty sites, and then has 2 P at 2.25 Å. At a charge of −1, one P atom nearby moves 2.3 Å, into the empty site (so that the vacancy is then on that atom's site), and then has 1 P at 2.20 Å.", "At a charge of 0 a carrier has a wide orbital, which in so small a cell gains up to 0.15 eV too much by exchange with itself, so it may be bound that much less. At a charge of 0 the structure wasn't relaxed in the hybrid, and may spread the hole too far in so polar a crystal, so its level may be deeper.", "Much of the conduction-band bottom lies on La, whose 4f levels r²SCAN misplaces, so the defect's levels are less sure than usual. That near the valence-band top, and at so high a charge, (+2/0) may not lie in the gap at all, given the error of the correction for the cell's size. Not every starting structure settled in the search for a distortion that traps a hole at a charge of −1, so a lower state at a charge of 0 may have been missed.", "The remaining notes are on the crystal's structure and ground state.", "Learned potentials relaxed some other structures of this formula and put them higher, and DFT didn't calculate them, so one may still be lower.", "In r²SCAN, a gap as narrow as this crystal's is often half the real one, or less."]}, "run_times": {"this_property": ["Our DFT code, r²SCAN DFPT permittivity and Born charges with their ground state (24 atoms, 50 k-points, further k-points of its own for the field's response): 2.2 min on 16 vCPUs (AMD EPYC).", "Our DFT code, RPA@r²SCAN dielectric matrix at one q-point with its ground state (24 atoms, 2 k-points, 2,339 empty bands, 100 eV screening cutoff): 4.1 min on 16 vCPUs (AMD EPYC).", "Our DFT code, DD-RSH-CAM single point (24 atoms, 18 k-points): 1.9 min on 32 vCPUs (AMD EPYC).", "Our DFT code, DD-RSH-CAM's screened stand-in single point with band energies (24 atoms, 18 k-points, bands at 5 k-points): 3.5 min on 32 vCPUs (AMD EPYC).", "Our DFT code, r²SCAN single point (24 atoms, 18 k-points): 19 s on 4 vCPUs (AMD EPYC).", "Our DFT code, HSE06 single point with band energies (24 atoms, 18 k-points, bands at 5 k-points): 3.4 min on 32 vCPUs (AMD EPYC).", "Our DFT code, r²SCAN single point with band energies (24 atoms, 36 k-points, bands at 4 k-points): 34 s on 4 vCPUs (AMD EPYC).", "Our DFT code, r²SCAN DFPT Γ-point phonons, permittivity and Born charges with their ground state (24 atoms, 50 k-points, further k-points of its own for the field's response): 3.5 min on 16 vCPUs (AMD EPYC).", "pydefect, finite-size charge corrections, 47 runs: 2 to 6 s each on 4 vCPUs, summing to 2.4 min.", "Its runs, timed or not, include those on the perfect crystal, and the semilocal search for the defect's structures."]}}